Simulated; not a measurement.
{"formula": "C12H12F12", "space_group": "P-1", "property": "Bader charges", "method": {"name": "r²SCAN+rVV10, with Bader's analysis of the density", "program": "our DFT code", "known_error": "In our tests on over 100 crystals, our DFT code's and VASP's mean charges of an element differed by 0.01 e in the median, and by about 0.3 e at most, in perchlorates, where our DFT code's match a calculation with all the electrons."}, "notes": ["Sites are numbered by element in the order of the structure's list, and are given only where an element's atoms differ by 0.05 e or more.", "A Bader charge is not an oxidation state: in a salt it's usually smaller, and in an alloy it also counts how the atoms share the space.", "Our own script averages the atoms' charges, and gives any maximum of the density on a bond between two like atoms of a non-metal or metalloid to those atoms.", "The remaining notes are on the crystal's structure and ground state.", "In a crystal of molecules, the gap in r²SCAN+rVV10 was typically 35 to 45% narrower than by G₀W₀ in our tests."], "structure": {"cell": {"a": 6.142, "b": 6.43, "c": 8.797, "alpha": 71.19, "beta": 82.19, "gamma": 88.85}, "sites": [["C", "2i", 0.0604, 0.3869, 0.1615], ["C", "2i", 0.0768, 0.6378, 0.089], ["C", "2i", 0.1179, 0.7082, 0.9037], ["C", "2i", 0.2307, 0.6699, 0.3367], ["C", "2i", 0.2572, 0.7305, 0.1519], ["C", "2i", 0.3828, 0.7951, 0.4026], ["H", "2i", 0.0238, 0.3351, 0.2935], ["H", "2i", 0.0773, 0.292, 0.8735], ["H", "2i", 0.1222, 0.8869, 0.8519], ["H", "2i", 0.2191, 0.3191, 0.1316], ["H", "2i", 0.2786, 0.6508, 0.8659], ["H", "2i", 0.2591, 0.4948, 0.3893], ["F", "2i", 0.0188, 0.7134, 0.3916], ["F", "2i", 0.2704, 0.9547, 0.0848], ["F", "2i", 0.3203, 1.0011, 0.3828], ["F", "2i", 0.3775, 0.6928, 0.5636], ["F", "2i", 0.4086, 0.1999, 0.6658], ["F", "2i", 0.458, 0.6548, 0.1067]], "relaxed_in": "r²SCAN+rVV10", "starting_structure": "a measured one from the Crystallography Open Database"}, "values": {"mean_charges_e": {"C": 0.62, "H": 0.05, "F": -0.67}, "charges_of_unlike_sites_e": {"C1": 0.02, "C2": 0.04, "C3": 0.03, "C4": 0.6, "C5": 1.16, "C6": 1.9, "H1": 0.01, "H2": 0.05, "H3": 0.03, "H4": 0.04, "H5": 0.03, "H6": 0.12}, "mean_basin_volumes_Å3": {"C": 6.0, "H": 6.1, "F": 14.6}}, "ground_state": {"method": "r²SCAN+rVV10", "program": "our DFT code", "energy_above_hull_meV_per_atom": 225, "magnetic_order": "none"}, "notes_on_the_results": {"notes": ["The remaining notes are on the crystal's structure and ground state.", "Its volume ends 11% smaller than in the measured structure from which it began. The calculation leaves out thermal and zero-point expansion."]}, "run_times": {"this_property": ["Our DFT code, r²SCAN+rVV10 single point with Bader charges (36 atoms, 120 k-points): 20 s on 16 vCPUs (AMD EPYC)."]}}